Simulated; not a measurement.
{"formula": "RbNiUSe3", "space_group": "Cmcm", "property": "electric field gradients and quadrupole couplings", "method": {"name": "r²SCAN+rVV10", "program": "our DFT code", "known_error": "In our tests on 74 crystals, none a known magnet or with a U, 83 quadrupole couplings lay typically 10% from the measured ones, but small ones can be far off, and in four salts with nearly degenerate d orbitals Fe's Mössbauer splittings were mostly 1.6 to 3 times too large."}, "notes": ["The gradients are for atoms at rest. Vzz is the tensor's principal value of largest size. A coupling is the size of eQVzz/h, for the isotope's tabulated quadrupole moment Q (Stone, IAEA, INDC(NDS)-0833, 2021). A site's number counts its element's sites in the structure's order.", "Spin–orbit coupling is left out, which can move the gradients at and beside U. In our tests it moved some heavy elements' by next to nothing, and Bi's in Bi₂Se₃ by over half.", "The gradient at Ni is less sure than the known error says. In our repeats of gradients over 0.3 × 10²¹ V/m² that passed our other checks, our DFT code's and VASP's sizes differed by over a quarter at 17 of 48 sites of Ni and 12 of 44 of Ir, against 4% of all others.", "The gradients are those of the magnetic state, whose order, uneven filling of the orbitals or slight distortion can give a site a gradient or an asymmetry that the structure's symmetry forbids. Where it makes a site's atoms differ, the largest is given. An NQR line leaves out the hyperfine field of that order, which would split it.", "The remaining notes are on the crystal's structure and ground state.", "A partly filled 5f shell has several states in r²SCAN, and a calculation can end in one that is up to 0.1 eV per atom above the lowest, with another gap and another ranking of the magnetic orders.", "The ground state's moments on uranium are the spins alone, without the orbital moments that spin–orbit coupling brings. The real moments on uranium, and their order, may be quite different, or they may vanish.", "r²SCAN puts the filled 5f levels of uranium too high and the empty ones too low, which can close a gap, and then makes its magnetic order unreliable.", "Without a U, r²SCAN+rVV10 can turn an insulating sulfide or selenide with moments into a metal, as r²SCAN did GaV₄S₈ in our tests, though most such metals had no gap in HSE06 either.", "r²SCAN+rVV10 can give a metal moments that are too large, or that the real one lacks, and can choose the wrong order."], "caution": "Some of these results are doubtful; see the notes after them.", "values": {"sites": {"Rb": {"Vzz_1e21_V_per_m2": 2.18, "asymmetry": 0.83, "Vzz_axis": "along a", "isotope": "87Rb", "quadrupole_coupling_size_MHz": 7.04, "highest_NQR_line_MHz": 3.9}, "Ni": {"Vzz_1e21_V_per_m2": -5.81, "asymmetry": 0.71, "isotope": "61Ni", "quadrupole_coupling_size_MHz": 22.8, "highest_NQR_line_MHz": 12.3}, "U": {"Vzz_1e21_V_per_m2": null}, "Se1": {"Vzz_1e21_V_per_m2": -12.2, "asymmetry": 0.78}, "Se2": {"Vzz_1e21_V_per_m2": 11.5, "asymmetry": 0.06}}}, "structure": {"cell": {"a": 4.018, "b": 14.953, "c": 10.625}, "sites": [["Rb", "4c", 0, 0.2591, 0.25], ["Ni", "4c", 0, 0.5333, 0.25], ["U", "4a", 0, 0, 0], ["Se", "4c", 0, 0.9434, 0.25], ["Se", "8f", 0, 0.3749, 0.5648]], "relaxed_in": "r²SCAN+rVV10", "starting_structure": "a calculated one from the Open Quantum Materials Database"}, "ground_state": {"method": "r²SCAN+rVV10", "program": "our DFT code", "energy_above_hull_meV_per_atom": 0, "magnetic_order": "ferrimagnetic", "kind_of_order_is_decided_in_this_method": false}, "notes_on_the_results": {"notes": ["In 10²¹ V/m², Vzz comes out as +8.96 (asymmetry 0.32) at U. That isn't given as a value, since the f shell may be partly filled, and this calculation can't be relied on for which of its orbitals are filled.", "At Ni, Se1 and Se2, a coarser mesh of k-points may change the gradient by up to a quarter, or by 0.04 × 10²¹ V/m² where it is small.", "Where the asymmetry is near 1, Vzz's sign and axis say little.", "The remaining notes are on the crystal's structure and ground state.", "The magnetic order is undecided, since the lowest states are too close to rank with confidence."]}, "run_times": {"this_property": ["Our DFT code, r²SCAN+rVV10 single point with electric field gradients, 2 runs (12 atoms, spin-polarised): 1.8 min (288 k-points) and 1.9 min (648 k-points) on 16 vCPUs."]}}